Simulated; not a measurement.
{"formula": "Sc3PdGa3Ge2", "space_group": "P-62m", "property": "relaxed structure and formation energy", "method": {"name": "r²SCAN", "program": "dft", "known_error": "On alloys and other crystals with few anions or none in our tests, it missed measured formation enthalpies by 0.05 eV per atom and volumes by 1.5% on average. Its competing phases and elements may have used any of our builds. Put on one zero, their energies agreed within 0.13 meV per atom in nine of ten, but about one magnetic run in fifty ended in another state."}, "notes": ["A learned potential took the relaxation's first steps, and DFT finished it. No distortion of lower symmetry was looked for, except any that an order of spins or orbitals brings, so the crystal may be unstable against one.", "The hull is built from a list of measured and predicted phases of these elements, in the same method. Most of those were relaxed by a learned potential and then loosely by DFT, which in a few left the potential's cell as it was.", "In our tests the cohesive energies of 22 transition metals missed by 0.4 eV per atom on average, and a compound carries its elements' errors in proportion.", "The states at the Fermi level are averaged over about 0.1 eV.", "Our list of phases has no other structure of this formula, so none was compared."], "structure": {"cell": {"a": 6.682, "c": 4.053}, "sites": [["Sc", "3f", 0.4174, 0, 0], ["Pd", "1a", 0, 0, 0], ["Ga", "3g", 0.7577, 0, 0.5], ["Ge", "2d", "1/3", "2/3", 0.5]], "relaxed_in": "r²SCAN", "before_relaxation": {"source": "a calculated one from the Alexandria database", "space_group": "P-62m", "cell": {"a": 6.751, "c": 4.065}, "sites": [["Sc", "3f", 0.4178, 0, 0], ["Pd", "1a", 0, 0, 0], ["Ga", "3g", 0.7574, 0, 0.5], ["Ge", "2d", "1/3", "2/3", 0.5]]}}, "values": {"formation_energy_eV_per_atom": -0.768, "energy_above_hull_meV_per_atom": 0, "cohesive_energy_eV_per_atom": 4.37, "band_gap_eV": 0.0, "states_at_fermi_level_per_eV_per_atom": 0.4, "unenhanced_sommerfeld_coefficient_mJ_per_K2_per_mol_of_atoms": 0.94, "density_g_per_cm3": 6.31, "volume_Å3_per_atom": 17.41, "magnetic_order": "none", "dimensions_of_bonding": 3, "is_polar": false, "nearest_neighbours_Å": {"Ga–Ge": 2.59, "Pd–Ga": 2.59, "Sc–Pd": 2.79}, "neighbours": {"Sc": "1 Pd at 2.79 Å, 4 Ge at 2.85 Å, 6 Ga (2 at 3.05 and 4 at 3.16 Å) and 4 Sc at 3.47 Å", "Pd": "6 Ga at 2.59 Å and 3 Sc at 2.79 Å", "Ga": "2 Ge at 2.59 Å, 2 Pd at 2.59 Å, 2 Ga at 2.80 Å and 6 Sc (2 at 3.05 and 4 at 3.16 Å)", "Ge": "3 Ga at 2.59 Å and 6 Sc at 2.85 Å"}, "shortest_distances_of_other_pairs_Å": {"Ge–Ge": 3.86}, "lowest_mixture_of_other_formulas": [{"formula": "Sc3PdGa5", "space_group": "P-62m", "share_of_atoms": 0.5, "formation_energy_eV_per_atom": -0.79, "structure_is_by_analogy": true}, {"formula": "ScGe", "space_group": "Cmcm", "share_of_atoms": 0.333, "formation_energy_eV_per_atom": -0.895, "structure_is_from": "the Materials Project"}, {"formula": "PdGa", "space_group": "P2_13", "share_of_atoms": 0.111, "formation_energy_eV_per_atom": -0.656, "structure_is_from": "the Materials Project"}, {"formula": "Ge", "share_of_atoms": 0.056}], "energy_above_that_mixture_meV_per_atom": -2}, "notes_on_the_results": {"notes": ["The formation energy is relative to hcp Sc (ferromagnetic in r²SCAN, unlike the real metal; the moments lower that metal by about 40 meV per Sc atom), fcc Pd (ferromagnetic in r²SCAN, unlike the real metal; the moments lower that metal by about 10 meV per Pd atom), α-Ga and diamond Ge.", "The relaxed crystal is itself among the listed phases, one from Alexandria.", "No lower state came from starting with parallel or opposed spins."]}, "run_times": {"relaxation_and_ground_state": ["The learned potential PET-MAD, first guess at the structure, which DFT may not use (9 atoms): 9 s on 4 vCPUs (AMD EPYC).", "r²SCAN single point, 11 runs: from 9 s (9 atoms, 243 k-points, light settings) to 52 s (18 atoms, 135 k-points, spin-polarised, light settings) on 4 vCPUs (AMD EPYC), summing to 3.7 min.", "r²SCAN single point, 3 runs (18 atoms, spin-polarised, light settings): from 19 s (162 k-points) to 27 s (180 k-points) on 16 vCPUs (AMD EPYC), summing to 70 s.", "r²SCAN relaxation (9 atoms, 324 k-points, 4 steps): 26 s on 4 vCPUs (AMD EPYC).", "r²SCAN single point with band energies (9 atoms, 360 k-points, bands at 134 k-points): 29 s on 4 vCPUs (AMD EPYC).", "Together these used 38 vCPU-minutes."]}}